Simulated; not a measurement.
{"formula": "CoNSe", "space_group": "C2/m", "property": "dielectric response", "method": {"name": "r²SCAN+U+rVV10 (U = 2.3 eV on Co) finite displacements for the vibrations and the Born charges, by forces and Berry phases, and HSE06 perturbation theory for the electronic permittivity, at 0 K, in its magnetic order", "program": "dft", "known_error": "In our tests of this method on magnetic insulators in which HSE06 gave a value, most of them with a U, the electronic permittivity was typically 5% from the measured one (12 crystals, whose mean errors reached 10%), and the static one typically 7% (15, many measured at room temperature, whose mean errors reached 21%), but no tested crystal was made of layers or chains."}, "notes": ["Perturbation theory here doesn't take r²SCAN with spin, so the electronic permittivity is HSE06's, on the same structure.", "HSE06, or a U, can also open a gap in a crystal that is really a metal, and an insulator's response then doesn't apply to it.", "The indices and the reflectance, at normal incidence, hold well below the gap and above the vibrations, and the polarisability is by Clausius and Mossotti's relation. A single permittivity is a mean over directions, and the single index and the reflectance follow from the mean electronic permittivity. The principal indices are listed lowest first, and the birefringence is their spread.", "Tensors have x along a and y in the plane of a and b, and a Born tensor is that of the atom at its site's listed position, with a row for each direction of the field.", "The listed frequencies are harmonic, at Γ and transverse, with each degenerate set given once. Stability away from Γ wasn't calculated.", "The remaining notes are on the crystal's structure and ground state.", "r²SCAN+rVV10 can give a metal moments that are too large, or that the real one lacks, and can choose the wrong order.", "r²SCAN puts the magnetic metals Cr, Fe and Co too low in energy beside many of their compounds, so this crystal's energy above the hull may be too high."], "caution": "Some of these results are doubtful; see the notes after them.", "structure": {"cell": {"a": 5.39, "b": 5.195, "c": 8.687, "beta": 104.33}, "sites": [["Co", "4g", 0, 0.257, 0], ["N", "4i", 0.0994, 0, 0.5353], ["Se", "4i", 0.3053, 0, 0.1705]], "relaxed_in": "r²SCAN+rVV10", "starting_structure": "a calculated one from the Alexandria database"}, "values": {"static_permittivity": 7.23, "electronic_permittivity": 5.02, "ionic_permittivity": 2.21, "refractive_index": 2.24, "principal_refractive_indices": [1.775, 2.438, 2.444], "birefringence": 0.668, "reflectance_below_the_gap": 0.147, "electronic_polarisability_Å3_per_formula_unit": 9.01, "static_permittivity_tensor": [[9.31, 0, 0.08], [0, 9.15, 0], [0.08, 0, 3.23]], "electronic_permittivity_tensor": [[5.94, 0, 0.02], [0, 5.97, 0], [0.02, 0, 3.15]], "born_charges_e": [{"site": "Co", "mean": 1.75, "tensor": [[2.4, 0, 0.05], [0, 2.35, 0], [0.02, 0, 0.49]]}, {"site": "N", "mean": -0.05, "tensor": [[-0.07, 0, 0.01], [0, -0.07, 0], [0, 0, 0]]}, {"site": "Se", "mean": -1.7, "tensor": [[-2.33, 0, -0.06], [0, -2.28, 0], [-0.02, 0, -0.49]]}], "infrared_active_frequencies_cm-1": [82, 84, 86, 197, 199, 260], "permittivity_that_each_adds": [0.0, 0.06, 0.06, 1.06, 1.0, 0.03], "other_optical_frequencies_cm-1": [84, 88, 119, 122, 163, 174, 229, 230, 2389], "highest_polar_longitudinal_frequency_cm-1": 264}, "ground_state": {"method": "r²SCAN+rVV10", "program": "dft", "energy_above_hull_meV_per_atom": 97, "magnetic_order": "antiferromagnetic"}, "notes_on_the_results": {"notes": ["Those differ slightly, which adds to the error of any difference between the runs, and can by itself fail a check.", "In r²SCAN+rVV10 the gap is under 0.3 eV, so the crystal was relaxed again in r²SCAN+U+rVV10, with a U of 2.3 eV on Co. These results are for that crystal, and the structure that is given is the one from which it began. The new cell is 11.8% larger, and its gap on the k-mesh is 1.36 eV.", "Light that passes straight through the layers has indices of 2.438 and 2.444, which differ by 0.006.", "For a field straight across the layers the static permittivity is 3.23. Of the 2.21 that the ions add to the mean permittivity, 1.06 comes from the vibration at 197 cm⁻¹ (kinetic energy 55% Co and 44% Se) and 1.00 from that at 199 cm⁻¹ (55% Co and 44% Se). The polar vibrations' mean frequency, weighted by what each adds and taken over inverse squares, is 187 cm⁻¹. That leaves out those under 86 cm⁻¹, which together add only 0.06.", "The lowest optical vibration's kinetic energy is 91% N, and the highest one's 100% N.", "In r²SCAN+U+rVV10 the crystal relaxed again into space group I4/mmm, with a volume 12% larger than the given structure's. So the given structure's own values may differ.", "The crystal has no gap in r²SCAN+rVV10, and a separate run found one of 0.96 eV in HSE06. That gap is from a start with the d or f orbitals filled another way, which ends 17 meV per atom below the usual start, with no atom moved. A run from such a start needn't keep the magnetic order.", "Where the gap without exact exchange is narrow or closed, as it is here, HSE06's electronic permittivity can be far off.", "The structure's symmetry forbids piezoelectricity.", "A comparison in PBEsol, with a U of 3.32 eV on Co, without dispersion forces, on the crystal relaxed again, gave no result. The electrons, or their response, did not reach self-consistency. That relaxation, and any run in PBEsol with phonons or Berry phases, count in this record's times, but not in its values.", "The remaining notes are on the crystal's structure and ground state.", "A non-collinear magnetic order, of which none was calculated, is likely to be lower.", "In its magnetic order, a distortion shifts atoms by up to 0.01 Å, which is averaged out in the structure that is given."]}, "run_times": {"this_property": ["r²SCAN+U+rVV10 single point, 2 runs (24 atoms, 24 k-points, spin-polarised): 12 to 19 s each on 16 vCPUs.", "r²SCAN+U+rVV10 single point, 2 runs (24 atoms, 12 k-points, spin-polarised, light settings): 32 s each on 4 vCPUs (Intel Xeon).", "r²SCAN+U+rVV10 search for the lowest filling of the orbitals, 2 runs (24 atoms, 6 k-points, spin-polarised, light settings): 49 s to 25 min each on 4 vCPUs (Intel Xeon).", "r²SCAN+U+rVV10 relaxation, 3 runs (24 atoms, spin-polarised): from 16 s (40 k-points, 2 steps) to 65 s (48 k-points, 15 steps) on 16 vCPUs (AMD EPYC), summing to 2.0 min.", "r²SCAN+U+rVV10 single point with band energies, 3 runs (24 atoms, 80 k-points, spin-polarised): from 21 s (bands at 20 k-points) to 80 s (bands at 30 k-points) on 16 vCPUs (AMD EPYC), summing to 2.4 min.", "r²SCAN+U+rVV10 finite-difference Γ-point phonons with their ground state (24 atoms, 48 k-points, spin-polarised): 12 min on 16 vCPUs (AMD EPYC).", "r²SCAN+U+rVV10 single point with Berry-phase polarisation, 19 runs (24 atoms, 140 k-points, spin-polarised): 29 s to 8.9 min each on 16 vCPUs, summing to 68 min.", "HSE06 single point (24 atoms, 20 k-points, spin-polarised): 59 min on 16 vCPUs (AMD EPYC).", "HSE06 DFPT permittivity and Born charges with their ground state (24 atoms, 20 k-points, further k-points of its own for the field's response, spin-polarised): 23 min on 32 vCPUs (Intel Xeon).", "PBEsol+U single point (24 atoms, 24 k-points, spin-polarised): 3.0 min on 4 vCPUs (Intel Xeon).", "PBEsol+U search for the lowest filling of the orbitals, 2 runs (24 atoms, 6 k-points, spin-polarised, light settings): 71 s to 14 min each on 4 vCPUs (Intel Xeon).", "PBEsol+U single point, 3 runs (24 atoms, spin-polarised): from 14 s (12 k-points, light settings) to 84 s (24 k-points) on 4 vCPUs (Intel Xeon), summing to 2.0 min.", "PBEsol+U single point (24 atoms, 96 k-points, spin-polarised): 51 s on 16 vCPUs (Intel Xeon).", "PBEsol+U relaxation, 3 runs (24 atoms, spin-polarised): from 38 s (45 k-points, 2 steps) to 58 s (40 k-points, 14 steps) on 16 vCPUs, summing to 2.3 min.", "PBEsol+U single point with band energies, 2 runs (24 atoms, 72 k-points, spin-polarised): 29 s (bands at 30 k-points) and 2.0 min (bands at 100 k-points) on 16 vCPUs.", "PBEsol+U DFPT Γ-point phonons, permittivity and Born charges with their ground state, with its SCF unconverged, 2 runs (24 atoms, 72 k-points, spin-polarised): 4.6 to 5.3 h each on 32 vCPUs (Intel Xeon).", "Together these used 372 vCPU-hours."]}}